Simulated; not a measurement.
{"formula": "MgI2", "space_group": "P-3m1", "property": "relaxed structure and ground state", "method": {"name": "r²SCANh", "program": "dft", "in_general": "The crystal is relaxed with density functional theory in a plane-wave PAW code, using r²SCANh, a hybrid of r²SCAN with a tenth of exact exchange, with spin. DFT starts from a learned potential's guess (PET-MAD or PET-OMat) where that lies near the starting structure, and from the starting structure too where the guess goes far. A few collinear magnetic orders are tried wherever a moment survives, and the relaxation keeps the starting symmetry unless such an order lowers it. All this is at 0 K, for perfectly ordered crystals, without zero-point energy, spin–orbit coupling, a Hubbard U or long-range dispersion forces. Here r²SCAN relaxes each crystal first and searches its magnetic orders. r²SCANh then relaxes it again on a coarser k-mesh, and its energy is corrected to the usual mesh by the change that r²SCAN shows between the two. That leaves an error of about 2 meV per atom in an insulator, and up to 20 in a metal. Where both functionals give a crystal no moments and a gap of over 0.15 eV, and r²SCAN shows that the coarser mesh displaces its structure, that is corrected in the same way.", "caveats": ["Spin–orbit coupling, which is left out, may narrow this gap. In our tests on 207 iodides, pooled over methods from PBE and r²SCAN to hybrids and G₀W₀, it took 0.2 eV off the gap in the median, and up to 0.5."]}, "values": {"volume_Å3_per_atom": 36.2, "density_g_per_cm3": 4.25, "formation_energy_eV_per_atom": -1.268, "band_gap_eV": 4.8, "least_direct_gap_eV": 5.1, "magnetic_order": "none"}, "structure": {"cell": {"a": 4.18, "c": 7.175}, "sites": [["Mg", "1a", 0, 0, 0], ["I", "2d", "1/3", "2/3", 0.2316]], "relaxed_in": "r²SCANh", "starting_structure": "a measured one from the Crystallography Open Database", "before_relaxation": {"space_group": "P-3m1", "cell": {"a": 4.154, "c": 6.862}, "sites": [["Mg", "1a", 0, 0, 0], ["I", "2d", "1/3", "2/3", 0.2424]]}}, "measured": ["Measured at 150 K: a = 4.154 Å and c = 6.862 Å (Brogan et al., Acta Crystallographica C, 2003; COD 2013551). The relaxed volume is 5.9% larger. In the measured cell, the relaxed fractional coordinates put every atom within 0.08 Å of its measured place."], "notes_on_the_results": {"notes": ["Relaxed MgI₂: space group P-3m1, 3 atoms in the primitive cell, 36.20 Å³ per atom, 4.25 g/cm³", "Neighbours: Mg has 6 I at 2.93 Å [MgI₆ octahedron]. I has 3 Mg at 2.93 Å.", "The strongest bonds, judged by their lengths, form layers, and the shortest contact between those is I–I at 4.55 Å.", "Formation energy: −1.268 eV per atom, from hcp Mg (space group P6_3/mmc) and solid I₂ (space group Cmce).", "Magnetism: no moments.", "r²SCAN had relaxed the crystal to 36.31 Å³ per atom.", "Band gap (r²SCANh): 4.80 eV, indirect, from Γ to a point near k = (0, 0.48, 0.32). The least direct gap is 5.10 eV, at Γ. Spin–orbit coupling, which is left out, may narrow this gap. In our tests on 207 iodides, pooled over methods from PBE and r²SCAN to hybrids and G₀W₀, it took 0.2 eV off the gap in the median, and up to 0.5. On this structure r²SCAN's gap is 4.23 eV, and its least direct gap is 4.56 eV. Here k is in the reciprocal axes of the conventional cell."]}, "run_times": {"this_calculation": ["r²SCAN single point, 3 runs (3 atoms): from 2 s (36 k-points) to 3 s (450 k-points) on 4 vCPUs (AMD EPYC), summing to 8 s.", "r²SCAN relaxation, 2 runs (3 atoms): 4 s (144 k-points, 6 steps) and 5 s (450 k-points, 3 steps) on 4 vCPUs (AMD EPYC).", "r²SCANh relaxation (3 atoms, 36 k-points, 4 steps): 6 s on 16 vCPUs (AMD EPYC).", "r²SCAN single point with band energies, 3 runs (3 atoms, 144 k-points): from 2 s (bands at 11 k-points) to 4 s (bands at 70 k-points) on 4 vCPUs (AMD EPYC), summing to 9 s.", "r²SCANh single point with band energies (3 atoms, 75 k-points, bands at 3 k-points): 6 s on 16 vCPUs (AMD EPYC).", "Together these used 4.9 vCPU-minutes."]}}